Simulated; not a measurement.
{"formula": "La2FeAl4Ge2", "space_group": "I4/mmm", "property": "relaxed structure and formation energy", "method": {"name": "r²SCAN", "program": "dft", "known_error": "On magnetic metals in our tests, it missed measured formation enthalpies by 0.08 eV per atom and volumes by 2% on average. Its competing phases and elements may have used any of our builds. Put on one zero, their energies agreed within 0.13 meV per atom in nine of ten, but about one magnetic run in fifty ended in another state."}, "notes": ["The hull is built from a list of measured and predicted phases of these elements, in the same method. Most of those were relaxed by a learned potential and then loosely by DFT, which in a few left the potential's cell as it was.", "In our tests the cohesive energies of 22 transition metals missed by 0.4 eV per atom on average, and a compound carries its elements' errors in proportion.", "The states at the Fermi level are averaged over about 0.1 eV.", "Our list of phases has no other structure of this formula, so none was compared.", "r²SCAN puts the magnetic metals Cr, Fe and Co too low in energy beside many of their compounds, so one that has been made can seem unstable, most of all where that element is among its competing phases. In our tests, the formation energies of CoSb, Co₂P, Zr₂Co, HfCo₂, FeGe, FeSi and Cr₃Si lay about 0.1 to 0.2 eV per atom above measured ones, but those of Pt's alloys with Cr or Fe (CrPt₃, FePt, FePt₃ and Fe₃Pt) lay about as far below.", "r²SCAN can give a metal moments that are too large, or that the real one lacks, and can choose the wrong order."], "values": {"formation_energy_eV_per_atom": -0.554, "energy_above_hull_meV_per_atom": 65, "cohesive_energy_eV_per_atom": 4.4, "band_gap_eV": 0.0, "states_at_fermi_level_per_eV_per_atom": 0.28, "unenhanced_sommerfeld_coefficient_mJ_per_K2_per_mol_of_atoms": 0.67, "density_g_per_cm3": 5.29, "volume_Å3_per_atom": 20.48, "magnetic_order": "ferrimagnetic", "kind_of_order_is_decided_in_this_method": true, "net_moment_μB_per_formula_unit": 0.54, "dimensions_of_bonding": 3, "is_polar": false, "nearest_neighbours_Å": {"Fe–Al": 2.48, "Al–Ge": 2.82, "La–Ge": 3.06}, "neighbours": {"La": "5 Ge (4 at 3.06 and 1 at 3.34 Å) and 4 Al at 3.23 Å", "Fe": "8 Al at 2.48 Å [cube]", "Al": "2 Fe at 2.48 Å, 5 Al (1 at 2.56 and 4 at 3.01 Å), 2 Ge at 2.82 Å and 2 La at 3.23 Å", "Ge": "4 Al at 2.82 Å and 5 La (4 at 3.06 and 1 at 3.34 Å)"}, "shortest_distances_of_other_pairs_Å": {"La–Fe": 3.71}, "lowest_mixture_of_other_formulas": [{"formula": "LaAlGe", "space_group": "I4_1md", "share_of_atoms": 0.667, "formation_energy_eV_per_atom": -0.803, "structure_is_from": "the Materials Project"}, {"formula": "FeAl2", "space_group": "I4/mmm", "share_of_atoms": 0.333, "formation_energy_eV_per_atom": -0.251, "structure_is_by_analogy": true}], "energy_above_that_mixture_meV_per_atom": 65}, "structure": {"cell": {"a": 4.253, "c": 20.381}, "sites": [["La", "4e", 0, 0, 0.1823], ["Fe", "2a", 0, 0, 0], ["Al", "8g", 0, 0.5, 0.0629], ["Ge", "4e", 0, 0, 0.3461]], "relaxed_in": "r²SCAN", "before_relaxation": {"source": "a guess, made by putting other elements into a structure that a learned potential had relaxed, and scaling its cell", "space_group": "I4/mmm", "cell": {"a": 4.247, "c": 20.256}, "sites": [["La", "4e", 0, 0, 0.1825], ["Fe", "2a", 0, 0, 0], ["Al", "8g", 0, 0.5, 0.0647], ["Ge", "4e", 0, 0, 0.3373]]}}, "notes_on_the_results": {"notes": ["DFT reaches this structure both by itself and after a learned potential has taken the relaxation's first steps. No distortion of lower symmetry was looked for, except any that an order of spins or orbitals brings, so the crystal may be unstable against one.", "The formation energy is relative to double hcp La, ferromagnetic bcc Fe, fcc Al and diamond Ge.", "It has no gap, as the valence and conduction bands overlap, by at least 0.69 eV."]}, "run_times": {"relaxation_and_ground_state": ["The learned potential PET-OMat, first guess at the structure, which DFT may not use (9 atoms): 8 s on 4 vCPUs (Intel Xeon).", "r²SCAN single point, 9 runs (9 atoms): from 5 s (243 k-points, light settings) to 22 s (392 k-points, spin-polarised, light settings) on 4 vCPUs (AMD EPYC), summing to 1.8 min.", "r²SCAN single point, 10 runs (spin-polarised): from 10 s to 55 s (both of those: 18 atoms, 128 k-points, light settings) on 16 vCPUs (AMD EPYC), summing to 3.5 min.", "r²SCAN relaxation, 5 runs (spin-polarised): from 15 s (9 atoms, 243 k-points, 6 steps) to 49 s (18 atoms, 120 k-points, 7 steps) on 16 vCPUs (AMD EPYC), summing to 2.3 min.", "r²SCAN relaxation, 2 runs (9 atoms, 100 k-points, spin-polarised, 5 steps): 23 to 40 s each on 4 vCPUs (AMD EPYC).", "r²SCAN relaxation (18 atoms, 100 k-points, spin-polarised, 5 steps): 8.9 min on 16 vCPUs (AMD EPYC).", "r²SCAN single point (18 atoms, 280 k-points, spin-polarised): 5.3 min on 16 vCPUs (AMD EPYC).", "r²SCAN single point with band energies, 3 runs (18 atoms, 280 k-points, spin-polarised): from 51 s (bands at 49 k-points) to 81 s (bands at 116 k-points) on 16 vCPUs (AMD EPYC), summing to 3.3 min.", "Together these used 6.4 vCPU-hours."]}}